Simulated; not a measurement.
{"material": "amorphous SiO₂/largely crystalline HfO₂ with an oxide layer of 50% Dy and 50% Y", "family": "dipole layers between amorphous silica and largely crystalline hafnia", "design": {"dopant": "Dy", "codopant": "Y", "share": 50}, "added_cations_1e14_per_cm2": {"Dy": 3.63, "Y": 3.63}, "method": "Learned potentials made this structure. NEP89 quenched the two films, and PET-MAD relaxed them, and then, with every mass set to 25 u, melted the middle of the stack at 5000 K, held it at 3200 K for 4.5 ps, cooled it to 1400 K in 9 ps and then to 100 K, and relaxed it. r²SCAN in our DFT code at 500 eV (PAW, Γ point, dipole correction) then relaxed it for up to 12 steps, towards 0.12 eV/Å. Atoms tagged 0 stayed where the potentials put them, and those tagged 2 moved as one body. The undoped stacks' and crystalline oxides' values were calculated beforehand in our DFT code, with the same PAW files. A threshold shift is the vacuum step of a blank, which is the same stack with a layer of HfO₂, less this stack's. The learned potential is poor for open 4f shells, so it melted Y in place of Dy, and only the DFT relaxation tells the two apart. There Dy is trivalent, with its 4f electrons held in the core, so their levels are left out of the gap.", "check_against_measurements": "This method missed its check: for six elements, differences between mean shifts were 0.32 V off, where 0.25 was allowed and predicting no change gives 0.44. That supports a large change's direction, and not its size. The other quantities are unchecked. Measured with Dy alone, in other stacks: about −0.25 V from a 1 nm cap, of which an unknown share reached the interface (Van Elshocht et al., Journal of Vacuum Science and Technology B 27, 209, 2009). Measured with Y alone, in other stacks: −0.14 V for 0.1 nm of its oxide, and −0.22 V for 0.7 nm (Zheng et al., IEEE Transactions on Electron Devices, 2022).", "limits": "There is no silicon channel, gate metal or fixed charge, and the layer was put at the interface by hand. The potentials have no explicit long-range electrostatics. PET-MAD's energies favour large dipoles more than r²SCAN's do, so it probably exaggerates differences between layers. The slab's free faces can set its gap. The melt's height is fixed by an assumed volume for each oxide, which the added thickness mostly repeats.", "note": "This is one small glass. Its step scatters from glass to glass by 0.6 to 1.2 V, depending on the layer, so only the mean of many is a prediction. A state's shares are as our DFT code divides it among the atoms, and another division would give other shares.", "caution": "Some of these results are doubtful; see the notes after them.", "zero_of_the_shifts": "The blank only adds HfO₂ to HfO₂, which should shift nothing, yet its vacuum step lies 0.26 ± 0.05 V from that of the stack with no layer, for an unknown cause. So the zero of these shifts is unsure by about that much, and those from the blank were mostly more negative than the measured ones.", "threshold_shift_of_all_cells_V": {"mean": -0.301, "standard_error": 0.07, "cells": 128, "mean_from_the_stack_with_no_layer": -0.036}, "r2SCAN": {"vacuum_step_hafnia_less_silica_eV": -2.558, "slab_gap_eV": 3.93, "highest_filled_state_shares": {"Si": 0.03, "O": 0.94, "Hf": 0.0, "Y": 0.01, "Dy": 0.01}, "lowest_empty_state_shares": {"Si": 0.0, "O": 0.4, "Hf": 0.6, "Y": 0.0, "Dy": 0.0}, "threshold_shift_V": 0.253, "largest_force_left_eV_per_angstrom": 0.114, "dopants": {"Dy": {"effective_coordination_number": 5.02, "oxygen_bond_angstrom": 2.254, "share_of_its_oxygens_on_Si": 0.56, "share_of_its_oxygens_on_Hf": 0.33}, "Y": {"effective_coordination_number": 4.81, "oxygen_bond_angstrom": 2.246, "share_of_its_oxygens_on_Si": 0.5, "share_of_its_oxygens_on_Hf": 0.38}}, "Si_O_Si_bridges": 41, "oxygens_on_one_Si": 14, "O_O_bonds": 0}, "structure_from_the_learned_potentials": {"cell_angstrom": [10.5, 10.5, 29.0], "elements": "Si O Si Si Si O O Si O O Si O O O O O Si O Si O O O O Si O Si Si O O O O Si O O O Si Si Si O O O Si Si Si Si O Si O O O O O O Si O O Si O O O O O O O O O Si O O Si O O Hf Hf O O O O Hf O Hf O O O O O O O Hf O O O O Hf Hf O O O Hf Hf O O Hf Hf O O O Hf O O O O O O O Hf Hf O Hf O O O O O O O O Hf O Hf O Hf Hf O O Hf O Hf O Hf O Hf Hf O Y Dy O O O O O Y Dy Dy O Dy O Y O Y O O O O", "tags": "00010100000110000111010101100011010000111011011010101100001101001110101121222121112211121121222212212221221122112221221111221112121121122122111111111111111111111111", "positions_angstrom": [[4.517, 4.554, 6.103], [3.075, 4.313, 6.796], [4.161, 9.939, 6.12], [8.792, 5.956, 13.584], [8.043, 7.101, 6.186], [4.141, 0.643, 10.164], [4.951, 3.144, 5.447], [3.866, 0.668, 8.601], [1.1, 3.578, 8.463], [8.564, 9.489, 8.552], [5.426, 1.963, 6.464], [8.281, 8.589, 11.028], [3.536, 2.785, 11.701], [9.339, 2.092, 8.191], [1.422, 2.11, 6.356], [8.844, 5.83, 5.589], [1.598, 0.598, 6.937], [6.892, 9.516, 13.209], [3.596, 1.16, 11.601], [8.29, 7.51, 13.476], [9.036, 8.365, 6.248], [6.236, 3.13, 11.864], [6.899, 2.22, 7.029], [1.184, 5.475, 13.436], [2.257, 0.732, 8.415], [5.066, 6.534, 10.996], [8.695, 9.938, 10.15], [7.51, 6.721, 7.684], [4.508, 1.939, 7.818], [8.569, 0.456, 6.295], [4.552, 5.19, 11.683], [2.638, 7.831, 12.089], [5.689, 4.797, 7.21], [4.179, 8.776, 16.39], [2.621, 10.382, 5.901], [6.006, 6.187, 7.982], [9.541, 4.578, 6.305], [8.461, 1.982, 6.81], [7.957, 4.986, 14.515], [5.694, 6.192, 9.553], [10.195, 10.379, 10.692], [9.264, 9.726, 7.084], [4.809, 3.693, 12.231], [5.57, 7.904, 16.468], [1.624, 3.633, 6.91], [2.052, 0.686, 11.919], [0.79, 10.104, 11.872], [5.227, 0.574, 5.649], [9.021, 5.334, 12.102], [0.638, 4.596, 6.046], [0.703, 4.094, 12.725], [5.017, 7.252, 7.262], [1.483, 8.715, 11.406], [7.364, 8.248, 12.298], [9.304, 4.631, 7.938], [4.519, 5.859, 5.112], [5.155, 7.275, 5.635], [0.322, 10.137, 7.129], [2.032, 5.174, 14.778], [6.199, 7.219, 11.938], [6.736, 7.377, 5.251], [3.162, 8.525, 13.449], [4.384, 8.617, 5.214], [4.37, 9.854, 7.76], [1.927, 6.399, 12.393], [9.837, 3.513, 10.409], [9.727, 3.855, 11.973], [8.979, 3.137, 5.788], [3.816, 7.564, 10.991], [10.008, 3.449, 8.824], [4.769, 0.671, 12.608], [9.002, 2.746, 12.863], [3.701, 2.835, 22.368], [1.985, 6.413, 19.699], [8.944, 1.424, 21.882], [3.703, 1.463, 23.842], [1.953, 3.953, 22.065], [3.663, 2.531, 20.223], [0.202, 2.838, 22.363], [7.268, 0.028, 20.018], [5.406, 1.052, 19.833], [3.731, 5.278, 19.92], [5.449, 1.424, 21.882], [3.698, 6.723, 23.813], [7.427, 5.263, 19.61], [0.246, 7.836, 20.166], [0.032, 8.85, 16.235], [1.956, 9.21, 22.054], [5.512, 6.3, 19.693], [3.893, 3.685, 16.436], [7.201, 4.283, 23.886], [0.088, 5.298, 19.689], [3.698, 4.281, 23.888], [0.204, 8.093, 22.334], [5.449, 5.431, 23.452], [8.95, 3.95, 22.071], [3.241, 0.77, 14.993], [3.707, 9.519, 23.872], [8.954, 0.168, 23.46], [0.129, 9.095, 18.348], [5.449, 3.951, 22.076], [0.203, 4.283, 23.88], [7.204, 8.089, 22.338], [3.722, 3.75, 18.425], [0.2, 6.723, 23.806], [5.447, 6.678, 21.86], [0.234, 2.554, 20.239], [8.982, 6.535, 19.819], [5.458, 9.208, 22.057], [1.953, 6.683, 21.856], [1.953, 2.517, 18.233], [10.154, 4.656, 16.762], [7.198, 1.465, 23.843], [0.205, 9.52, 23.872], [0.203, 1.464, 23.833], [8.975, 1.205, 19.758], [3.705, 8.09, 22.335], [7.198, 6.723, 23.814], [7.054, 3.559, 18.42], [3.575, 0.001, 19.958], [7.251, 3.41, 16.475], [5.394, 2.373, 18.354], [8.945, 6.679, 21.856], [7.208, 9.52, 23.877], [9.015, 2.674, 18.324], [7.197, 2.513, 20.232], [1.914, 10.253, 17.968], [1.953, 5.431, 23.444], [0.652, 2.043, 15.402], [7.198, 2.837, 22.369], [8.958, 7.716, 18.229], [7.27, 9.13, 18.538], [8.951, 5.431, 23.446], [3.707, 7.794, 20.02], [7.166, 7.796, 20.186], [5.456, 0.169, 23.461], [1.957, 1.426, 21.88], [0.323, 3.731, 18.402], [8.953, 9.208, 22.054], [1.956, 0.169, 23.458], [5.43, 10.064, 18.391], [1.921, 1.178, 19.755], [3.579, 9.131, 18.413], [8.096, 0.996, 14.708], [1.29, 0.017, 15.288], [9.061, 2.92, 15.215], [7.684, 0.586, 10.565], [6.888, 8.893, 16.331], [2.01, 5.085, 18.058], [5.646, 7.547, 18.082], [5.477, 4.93, 18.122], [2.733, 2.932, 14.858], [0.935, 6.301, 16.351], [7.199, 1.348, 12.464], [1.828, 7.672, 18.085], [4.626, 9.797, 14.248], [10.353, 6.195, 14.165], [5.753, 4.619, 15.479], [8.903, 10.308, 18.088], [8.587, 9.493, 14.913], [4.607, 3.726, 13.852], [0.194, 0.035, 19.864], [0.141, 10.027, 13.385], [5.568, 6.745, 15.416]]}, "structure_after_r2SCAN": {"cell_angstrom": [10.5, 10.5, 29.0], "elements": "Si O Si Si Si O O Si O O Si O O O O O Si O Si O O O O Si O Si Si O O O O Si O O O Si Si Si O O O Si Si Si Si O Si O O O O O O Si O O Si O O O O O O O O O Si O O Si O O Hf Hf O O O O Hf O Hf O O O O O O O Hf O O O O Hf Hf O O O Hf Hf O O Hf Hf O O O Hf O O O O O O O Hf Hf O Hf O O O O O O O O Hf O Hf O Hf Hf O O Hf O Hf O Hf O Hf Hf O Y Dy O O O O O Y Dy Dy O Dy O Y O Y O O O O", "tags": "00010100000110000111010101100011010000111011011010101100001101001110101121222121112211121121222212212221221122112221221111221112121121122122111111111111111111111111", "positions_angstrom": [[4.517, 4.554, 6.103], [3.075, 4.313, 6.796], [4.161, 9.939, 6.12], [8.841, 5.816, 13.558], [8.043, 7.101, 6.186], [4.133, 0.631, 10.163], [4.951, 3.144, 5.447], [3.866, 0.668, 8.601], [1.1, 3.578, 8.463], [8.564, 9.489, 8.552], [5.426, 1.963, 6.464], [8.237, 8.436, 10.969], [3.442, 2.622, 11.889], [9.339, 2.092, 8.191], [1.422, 2.11, 6.356], [8.844, 5.83, 5.589], [1.598, 0.598, 6.937], [6.894, 9.344, 13.176], [3.565, 1.006, 11.621], [8.337, 7.362, 13.411], [9.036, 8.365, 6.248], [6.157, 2.887, 11.581], [6.899, 2.22, 7.029], [1.203, 5.245, 13.344], [2.257, 0.732, 8.415], [5.052, 6.397, 10.982], [8.671, 9.823, 10.154], [7.51, 6.721, 7.684], [4.508, 1.939, 7.818], [8.569, 0.456, 6.295], [4.53, 5.016, 11.596], [2.566, 7.617, 12.019], [5.689, 4.797, 7.21], [4.347, 8.514, 16.237], [2.621, 10.382, 5.901], [6.006, 6.187, 7.982], [9.541, 4.578, 6.305], [8.461, 1.982, 6.81], [8.056, 4.847, 14.524], [5.717, 6.148, 9.551], [10.165, 10.243, 10.72], [9.264, 9.726, 7.084], [4.836, 3.528, 12.138], [5.724, 7.616, 16.282], [1.624, 3.633, 6.91], [2.049, 0.46, 11.925], [0.768, 9.903, 11.862], [5.227, 0.574, 5.649], [8.995, 5.193, 12.072], [0.638, 4.596, 6.046], [0.63, 3.868, 12.706], [5.017, 7.252, 7.262], [1.411, 8.504, 11.344], [7.358, 8.082, 12.259], [9.304, 4.631, 7.938], [4.519, 5.859, 5.112], [5.155, 7.275, 5.635], [0.322, 10.137, 7.129], [2.1, 4.909, 14.639], [6.16, 7.06, 11.973], [6.736, 7.377, 5.251], [3.052, 8.293, 13.403], [4.384, 8.617, 5.214], [4.37, 9.854, 7.76], [1.896, 6.152, 12.252], [9.818, 3.414, 10.394], [9.658, 3.701, 11.942], [8.979, 3.137, 5.788], [3.792, 7.414, 10.969], [10.008, 3.449, 8.824], [4.763, 0.484, 12.579], [8.9, 2.596, 12.802], [3.869, 2.389, 22.17], [2.152, 5.988, 19.51], [9.112, 0.978, 21.684], [3.871, 1.017, 23.644], [2.122, 3.507, 21.867], [3.829, 2.106, 20.031], [0.37, 2.392, 22.165], [7.447, -0.38, 19.841], [5.57, 0.65, 19.637], [3.896, 4.86, 19.719], [5.618, 0.978, 21.684], [3.867, 6.277, 23.615], [7.586, 4.855, 19.403], [0.41, 7.406, 19.984], [0.212, 8.484, 16.112], [2.124, 8.764, 21.856], [5.663, 5.9, 19.484], [4.003, 3.341, 16.247], [7.37, 3.837, 23.688], [0.25, 4.87, 19.518], [3.866, 3.835, 23.69], [0.373, 7.647, 22.136], [5.618, 4.985, 23.254], [9.118, 3.504, 21.873], [3.34, 0.493, 14.891], [3.875, 9.073, 23.674], [9.122, -0.278, 23.262], [0.293, 8.695, 18.198], [5.617, 3.505, 21.878], [0.372, 3.837, 23.682], [7.372, 7.644, 22.14], [3.869, 3.342, 18.213], [0.369, 6.277, 23.608], [5.615, 6.232, 21.662], [0.398, 2.145, 20.033], [9.149, 6.099, 19.621], [5.627, 8.762, 21.859], [2.122, 6.237, 21.658], [2.119, 2.115, 18.041], [10.237, 4.354, 16.644], [7.367, 1.019, 23.645], [0.374, 9.074, 23.674], [0.372, 1.018, 23.635], [9.14, 0.802, 19.556], [3.874, 7.644, 22.137], [7.367, 6.277, 23.616], [7.212, 3.155, 18.228], [3.728, -0.413, 19.78], [7.376, 3.074, 16.299], [5.551, 1.972, 18.154], [9.114, 6.233, 21.658], [7.376, 9.074, 23.679], [9.172, 2.273, 18.117], [7.359, 2.093, 20.037], [2.065, 9.876, 17.793], [2.121, 4.985, 23.246], [0.792, 1.807, 15.32], [7.367, 2.391, 22.171], [9.141, 7.306, 18.05], [7.446, 8.724, 18.371], [9.119, 4.985, 23.248], [3.889, 7.371, 19.844], [7.326, 7.369, 19.99], [5.625, -0.277, 23.263], [2.125, 0.98, 21.682], [0.484, 3.335, 18.186], [9.122, 8.762, 21.856], [2.125, -0.277, 23.26], [5.6, 9.649, 18.259], [2.081, 0.775, 19.557], [3.736, 8.734, 18.255], [8.204, 0.775, 14.64], [1.421, -0.24, 15.27], [9.194, 2.68, 15.086], [7.657, 0.449, 10.606], [7.076, 8.549, 16.22], [2.148, 4.694, 17.872], [5.771, 7.155, 17.872], [5.635, 4.54, 17.915], [2.868, 2.648, 14.615], [1.008, 6.015, 16.223], [7.116, 1.188, 12.46], [2.009, 7.293, 17.93], [4.654, 9.472, 14.103], [10.42, 6.027, 14.095], [5.884, 4.391, 15.428], [9.075, 9.915, 17.91], [8.735, 9.299, 14.807], [4.831, 3.538, 13.764], [0.356, -0.374, 19.704], [0.152, 9.798, 13.38], [5.651, 6.512, 15.179]]}, "notes_on_the_results": {"known_limit": "Where our DFT code holds a lanthanide's 4f shell in the core, it uses pslibrary's PAW files with an added f projector. That projector was set by agreement with VASP, so a repeat in VASP isn't wholly independent. "}, "run_times": ["melt and quench of 2 cells with the learned potential PET-MAD, 64 runs (164 atoms): 2,441 to 5,552 s each on 4 vCPUs (AMD EPYC, Intel Xeon).", "r²SCAN relaxation in our DFT code, 128 runs (164 atoms): 108 to 2,228 s each on 16 vCPUs (AMD EPYC, Intel Xeon).", "HSE06 single point in our DFT code, 4 runs (164 atoms): 458 to 1,429 s each on 16 vCPUs (AMD EPYC, Intel Xeon)."]}